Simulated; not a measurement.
{"step": "SiIOC(CH3)(CHC(CH3)(O))* → acac* + SiI*", "abbreviations": {"acac": "acetylacetonate, C5H7O2"}, "face": "NiSi(010)", "about": "Part of a network of reactions for the thermal atomic layer deposition of NiSi on itself. The slab was cut from the crystal at rev-vdW-DF2's lattice (a = 5.156, b = 3.364, c = 5.600 Å), and is 6.7 Å thick, with its lowest 40% of atoms held and Ni and Si outermost. In rev-vdW-DF2 its surface energy is 16% above that of the lowest face that was tried, (111), at chemical potentials midway between those of the film's equilibria with its two neighbouring solids. In rev-vdW-DF2's tests of this slab with Cl, CO and an adatom, a finer k-mesh than the energies' moved an energy of adsorption by up to 0.01 eV (0.9%), a wider cell (where the site was the same) by 0.05 eV (3.9%), and more held layers by 0.03 eV (2.3%), where the percentages are of those energies' mean size. Large adsorbates in the wide cell also shift the top atoms sideways, by up to 0.5 Å, which those tests don't cover. ", "method": "Plane-wave PAW DFT in our DFT code. rev-vdW-DF2 made the structures and vibrations, from starts that learned potentials proposed, and r²SCAN+rVV10, optB88-vdW and RPBE are single points on those structures. optB88-vdW is close kin to rev-vdW-DF2, so their agreement shows little, and RPBE has no dispersion, so it binds large fragments too weakly. A star marks what is adsorbed. Each fragment is alone in its cell on a clean face, where a film that grows is crowded and rough. Energies are electronic, with no zero-point energy unless they say so. The slab is Ni40Si40, with its lowest 32 atoms held, in a cell of 1.16 nm² by 25 Å, with a dipole correction. Its k-mesh is 2×2 shifted for structures and 3×3 shifted for energies, which are extrapolated from a Gaussian smearing of 0.2 eV. Each energy had a search for lower electronic states. rev-vdW-DF2's also tested for a magnet, and the other methods have spin only where it found one. Wavenumbers are with the slab held still, so by the reduced mass the stretch of a bond to one of its atoms is too low, by up to about half where that atom is much the lighter. Reactants and products are each at their lowest found, and apart, from runs that aren't among those timed here. Atoms count as bonded within 1.22 times the sum of their covalent radii plus 0.1 Å, and hollows of different stacking aren't told apart.", "search": "The learned potential PET-MAD began 18 scans and 40 guesses with the bonds half made, and refined the lowest, which it also tried at 24 other places. Another learned potential climbed from 32 copies of the lowest tops. DFT tried 3 of the lowest paths, and a lower one may exist. Moves between sites and conformers are taken to be faster than the step. One calculator jumped between all these structures, which is the likely cause of any warning on its trajectory's energy.", "known_errors": ["Against 15 barriers of small molecules on Ru, Rh, Ir and NiAl, derived from measurements (three are those of functionals that match molecular beams, one of them RPBE), the mean absolute error was 0.41 eV (46% of the mean size) in rev-vdW-DF2, 0.50 (55%) in r²SCAN+rVV10, 0.35 (39%) in optB88-vdW and 0.16 (18%) in RPBE. On average rev-vdW-DF2 put the 7 from the gas 0.56 eV (77%) too low, the 5 splittings on the surface 0.29 eV (31%) too low and the 3 recombinations 0.28 eV (22%) too high. In rev-vdW-DF2, 29 differences between them of over 0.2 eV (0.87 on average) were 58% off, and 86% had the right sign. So rev-vdW-DF2 missed our pass mark (0.2 eV and 25%, with differences under 50% off and 85% right in sign). RPBE met it. Trends between faces are barely tested. No measured case had a halogen, a precursor or a large ligand, or was on Mo or a silicide.", "A random 162 steps were searched again on PET-MAD alone, about three times as hard and from another seed. In rev-vdW-DF2 its top was over 0.1 eV lower (about 14% of a typical barrier) in 24, and that much higher in 11. Only 10 of the lower ones were converged saddles that lead to the products, and those were at most 0.5 eV lower.", "As a test of the program alone, VASP made r²SCAN+rVV10 single points on the same structures for 1099 steps of smaller fragments without spin. Its barriers differed from our DFT code's by a mean 0.004 eV (0.6% of their mean size), and by at most 0.03."], "outcome": "The top is a saddle that was converged on DFT's forces, with a negative curvature along its mode. DFT relaxations from its two sides gave the structures before and after it. Those could stop at 0.05 eV/Å, so either may be a shelf and no true minimum.", "top_above_the_reactants_eV": {"rev-vdW-DF2": 0.03, "r²SCAN+rVV10": 0.05, "optB88-vdW": 0.02, "RPBE": 0.01, "range": "0.04 eV, of values near zero (0.03 eV without RPBE)"}, "reaction_energy_eV": {"rev-vdW-DF2": -0.29, "r²SCAN+rVV10": -0.37, "optB88-vdW": -0.29, "RPBE": -0.53, "range": "0.24 eV, 65% of their mean size (0.08 eV without RPBE)", "signs": "agree"}, "rates": {"about": "By transition-state theory, at kT/h over the highest in free energy of the top and the two sides, with no tunnelling, diffusion or count of equivalent paths. Where two fragments meet, a constant is per site, and is to be multiplied by both coverages. The adsorbate's atoms vibrate harmonically on a rigid slab, with imaginary modes and those under 50 cm⁻¹ raised to that, which understates the entropy of what is loosely bound.", "°C": [200, 300, 400], "forward": {"rev-vdW-DF2_zero_point_change_to_the_top_eV": 0.0, "rev-vdW-DF2_prefactor_over_the_top_at_300_°C_per_s": "4.0e+12", "log10_rate_constant_per_s": {"rev-vdW-DF2": [12.3, 12.4, 12.4], "r²SCAN+rVV10": [12.1, 12.2, 12.3], "optB88-vdW": [12.4, 12.4, 12.5], "RPBE": [12.5, 12.6, 12.6], "range": [0.4, 0.4, 0.3], "range_without_RPBE": [0.3, 0.2, 0.2]}}, "backward": {"rev-vdW-DF2_zero_point_change_to_the_top_eV": -0.01, "rev-vdW-DF2_prefactor_over_the_top_at_300_°C_per_s": "2.1e+12", "log10_rate_constant_per_s": {"rev-vdW-DF2": [9.0, 9.6, 10.0], "r²SCAN+rVV10": [7.9, 8.7, 9.2], "optB88-vdW": [9.1, 9.6, 10.0], "RPBE": [6.6, 7.6, 8.3], "range": [2.5, 2.0, 1.7], "range_without_RPBE": [1.2, 0.9, 0.8]}}}, "in_rev-vdW-DF2": {"apart": {"SiIOC(CH3)(CHC(CH3)(O))*": "C to 1 Ni and 1 Si; O to 1 Si (×2); C to 1 Ni; C to 1 Si; Si to 2 Ni and 2 Si", "acac*": "C to 1 Ni and 1 Si; O to 1 Si (×2); C to 1 Ni; C to 1 Si", "SiI*": "Si to 2 Ni and 2 Si"}, "along_the_path": {"before": {"eV_against_the_top_on_the_structures_mesh": -0.03, "parting_O14–Si15_Å": 1.96, "bonded": "C to 1 Ni and 1 Si; O to 1 Si (×2); C to 1 Ni; C to 1 Si; Si to 2 Ni and 1 Si"}, "top": {"eV_against_the_top_on_the_structures_mesh": 0.0, "parting_O14–Si15_Å": 2.33, "bonded": "C to 1 Ni and 1 Si; O to 1 Si (×2); C to 1 Ni; C to 1 Si; Si to 2 Ni and 1 Si"}, "after": {"eV_against_the_top_on_the_structures_mesh": -0.01, "parting_O14–Si15_Å": 2.64, "bonded": "C to 1 Ni and 1 Si; O to 1 Si (×2); C to 1 Ni; C to 1 Si; Si to 2 Ni and 1 Si"}}, "at_the_top": {"bonds_to_the_slab_Å": {"C5–Ni(s)": [2.17], "C5–Si(s)": [2.35], "O6–Si(s)": [1.71], "C7–Ni(s)": [2.15], "C9–Si(s)": [1.99], "O14–Si(s)": [1.75], "Si15–Ni(s)": [2.25, 2.45], "Si15–Si(s)": [2.35]}, "own_bonds_Å": {"C1–C5": 1.5, "C5–O6": 1.41, "C5–C7": 1.4, "C7–C9": 1.51, "C9–C10": 1.53, "C9–O14": 1.49, "Si15–I16": 2.5}, "bader_charge_e": -1.94, "bader_charges_e": {"C1": 0.04, "C5": 0.36, "O6": -1.3, "C7": -0.1, "C9": -0.14, "C10": 0.02, "O14": -1.28, "Si15": 0.72, "I16": -0.44}, "work_function_eV": {"clean": 5.01, "with_it": 4.66}, "d_band_centre_of_the_bonded_atoms_when_clean_eV": -1.77, "largest_move_of_a_slab_atom_Å": 0.25, "wavenumbers_cm-1": "15i 34 51 114 116 157 171 176 208 232 270 280 299 308 335 370 386 404 491 507 570 605 652 749 811 845 912 991 998 1008 1061 1116 1138 1245 1348 1352 1404 1410 1422 1432 1480 2909 2933 2959 3006 3019 3027 3032", "structure_Å": "C1 0.00 0.00 2.88; H2 -0.50 -0.25 3.83; H3 0.85 0.66 3.09; H4 0.37 -0.95 2.45; C5 -1.00 0.66 1.98; O6 -2.07 -0.18 1.59; C7 -1.15 2.04 1.86; H8 -0.42 2.65 2.41; C9 -2.49 2.72 1.69; C10 -3.28 2.53 2.98; H11 -2.74 2.97 3.84; H12 -4.28 2.99 2.92; H13 -3.42 1.45 3.15; O14 -2.23 4.17 1.52; Si15 -4.21 5.40 1.36; I16 -4.77 6.01 3.73; Si(s) -1.59 -0.41 -0.03; Ni(s) -0.06 1.35 0.14; Si(s) -3.63 2.29 0.11; Si(s) -1.50 4.68 0.02; Si(s) -3.65 7.27 0.05; Ni(s) -5.88 6.39 -0.14; Ni(s) -5.21 3.94 -0.02"}}, "run_times": ["a search for a fragment's poses with the learned potential PET-MAD (96 atoms): 700 s on 16 vCPUs (AMD EPYC).", "a search for a step's saddles with the learned potential PET-MAD (96 atoms): 1,085 s on 16 vCPUs (Intel Xeon).", "rev-vdW-DF2 search for a saddle and its ends in our DFT code, with the learned potential PET-MAD choosing the steps, 2 runs (96 atoms): 178 to 2,542 s each on 16 vCPUs (AMD EPYC, Intel Xeon).", "rev-vdW-DF2 relaxation of a slab in our DFT code (80 atoms): 40 s on 16 vCPUs (Intel Xeon).", "rev-vdW-DF2 single point on a slab in our DFT code, with a search for lower electronic states, 3 runs (80 to 96 atoms): 38 to 751 s each on 16 vCPUs (Intel Xeon).", "r²SCAN+rVV10 single point on a slab in our DFT code, with a search for lower electronic states, 2 runs (80 to 96 atoms): 205 to 477 s each on 16 vCPUs (Intel Xeon).", "optB88-vdW single point on a slab in our DFT code, with a search for lower electronic states, 2 runs (80 to 96 atoms): 35 to 78 s each on 16 vCPUs (AMD EPYC).", "RPBE single point on a slab in our DFT code, with a search for lower electronic states, 2 runs (80 to 96 atoms): 28 to 36 s each on 16 vCPUs (AMD EPYC).", "searches for saddles and their ends with a learned potential, and not DFT (96 atoms): 43 s on one shared H100.", "rev-vdW-DF2 force constants of an adsorbate by finite differences in our DFT code, 3 runs (96 atoms): 727 to 1,467 s each on 16 vCPUs (AMD EPYC, Intel Xeon)."]}